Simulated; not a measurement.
{"formula": "AlSbO4", "space_group": "Cmmm", "property": "Bader charges", "method": {"name": "r²SCAN, with Bader's analysis of the density", "program": "our DFT code", "known_error": "In our tests on over 100 crystals, our DFT code's and VASP's mean charges of an element differed by 0.01 e in the median, and by about 0.3 e at most, in perchlorates, where our DFT code's match a calculation with all the electrons."}, "notes": ["Sites are numbered by element in the order of the structure's list, and are given only where an element's atoms differ by 0.05 e or more.", "A Bader charge is not an oxidation state: in a salt it's usually smaller, and in an alloy it also counts how the atoms share the space.", "Our own script averages the atoms' charges, and gives any maximum of the density on a bond between two like atoms of a non-metal or metalloid to those atoms.", "The values leave out spin–orbit coupling.", "The remaining notes are on the crystal's structure and ground state.", "The gap in r²SCAN is typically 20 to 30% too narrow, by our tests."], "values": {"mean_charges_e": {"Al": 2.6, "Sb": 3.12, "O": -1.43}, "charges_of_unlike_sites_e": {"O1": -1.49, "O2": -1.38}, "mean_basin_volumes_Å3": {"Al": 3.3, "Sb": 8.7, "O": 12.3}}, "structure": {"cell": {"a": 6.287, "b": 6.453, "c": 3.016}, "sites": [["Al", "2a", 0, 0, 0], ["Sb", "2c", 0.5, 0, 0.5], ["O", "4h", 0.1895, 0, 0.5], ["O", "4i", 0, 0.2984, 0]], "relaxed_in": "r²SCAN", "starting_structure": "a calculated one from the Materials Project"}, "ground_state": {"method": "r²SCAN", "program": "our DFT code", "energy_above_hull_meV_per_atom": 8, "magnetic_order": "none"}, "notes_on_the_results": {"notes": ["The remaining notes are on the crystal's structure and ground state.", "The crystal lies 8 meV per atom above another structure of this formula, one from OQMD in space group I4_1md."]}, "run_times": {"this_property": ["Our DFT code, r²SCAN single point with Bader charges (6 atoms, 576 k-points): 8 s on 4 vCPUs (AMD EPYC)."]}}